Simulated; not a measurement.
{"formula": "NaNiZr2F11", "space_group": "C2/m", "property": "altermagnetism and spin splitting", "method": {"name": "r²SCAN+U (U = 2.4 eV on Ni)", "program": "dft", "known_error": "Its classing of a given order agreed with a second analysis for all 137 antiferromagnets in our tests, so it is as sure as the calculated order and structure."}, "notes": ["These values belong to the calculated collinear order, which may well not be the real one, and another order would have others.", "In the calculated order, spins are opposed in half of the Ni–Ni pairs at 5.64 Å and in all at 6.69 Å. The real crystal's pattern can be another.", "The remaining notes are on the crystal's structure and ground state.", "In our tests on five chlorides and bromides, the gap in r²SCAN with a U was up to 1.5 eV too narrow. We have tested no fluoride, whose gap may be several eV too narrow.", "r²SCAN+U can choose the wrong magnetic order, or give one to a crystal that really has none."], "values": {"is_altermagnet": false, "largest_spin_moment_within_a_sphere_μB": 1.77}, "structure": {"cell": {"a": 9.087, "b": 6.686, "c": 7.756, "beta": 116.34}, "sites": [["Na", "2a", 0, 0, 0], ["Ni", "2c", 0, 0, 0.5], ["Zr", "4i", 0.4926, 0, 0.7631], ["F", "2d", 0, 0.5, 0.5], ["F", "4g", 0, 0.3271, 0], ["F", "4i", 0.2443, 0, 0.6497], ["F", "4i", 0.2677, 0, 0.1076], ["F", "8j", 0.0174, 0.203, 0.3145]], "relaxed_in": "r²SCAN+U (U = 2.4 eV on Ni)", "starting_structure": "a measured one from the Crystallography Open Database"}, "ground_state": {"method": "r²SCAN+U", "program": "dft", "energy_above_hull_meV_per_atom": 8, "magnetic_order": "antiferromagnetic"}, "notes_on_the_results": {"notes": ["It isn't an altermagnet, since a translation takes one spin's atoms to the other's, which makes the two spins' bands the same at every k-point. None of the orders that were searched is one."]}}